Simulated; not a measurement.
{"property": "segregation of a dopant, solute or vacancy to a planar fault", "host": "Au", "host_structure": "fcc", "fault": "intrinsic stacking fault on (1 1 1)", "guest": "Zn on a site of Au", "series": ["Guests on sites of Au at the intrinsic stacking fault on (1 1 1) in fcc Au"], "definition": "A segregation energy is that of the cell with the guest at a site, less that with it at the reference, 13.1 Å from the fault's middle. A negative one means that the fault binds the guest.", "method": "r²SCAN in VASP 6.6.1, with plane waves and PAW, in a fixed periodic cell of 132 sites, in which the faults lie 26 Å apart and the guest 10.1 Å from its images. The learned potential PET-MAD, which knows no charge, relaxed 15 starts, with the guest or its neighbours pushed off each site. r²SCAN relaxed every atom, from each ideal site, with no shake to break a start's symmetry. It took the PAW files Au and Zn, and our own optimiser moved the atoms. Any Bader charges are critic2's, on VASP's grid, and any moments are within the PAW spheres. The plane waves had a cutoff of 350 eV, with Gaussian smearing of 0.2 eV, and energies are taken to zero width. It was relaxed on 4×4×1 k-points, and its energy is on 6×6×2. Each final structure was run with and without spin, on the coarser mesh, and the lower state kept. PBEsol and RPBE repeated the main sites as single points on r²SCAN's structures, at 350 and 350 eV. The structures were scaled by 0.989 for PBEsol and 1.017 for RPBE, which brings the pure host to that functional's own volume. There is no spin–orbit coupling, and no vibration or temperature. Neighbours are listed out to 3.56 Å, or to 1.22 times the nearest one's distance if that is more. The clean fault's and the perfect crystal's values are from smaller cells, with their own meshes and cutoffs.", "known_errors": "No segregation energy has been checked directly. The changes that they imply in an intrinsic fault's energy missed their check against four measured alloys of Cu and Ag, with 5 to 10% of solute: all fell, as measured, but the median error was 75% (8 mJ/m²), and the three of Cu fell too far. Wider or longer cells, or denser k-meshes, moved the energies of ten substitutional solutes in nonmagnetic elemental metals by 0.005 eV (5%) on average, and at most by 0.02. Larger cells weren't tried in compounds. A search with three times the starts and no symmetry changed one of 13 cases drawn at random, none of them an interstitial, by over 0.01 eV. That was Ni in TiN, by 0.06, which can leave its site in several directions. A metal's expansion is an estimate, corrected by the finer mesh's stress and a guessed stiffness, and can differ by 0.05 Å from its relaxed structure's. Any checks and tests that are quoted were made in another program, our DFT code, on like cells. On six nonmagnetic solutes in metals, the two programs' segregation energies differed on average by 0.005 eV (6%) in r²SCAN, and 0.006 (9%) in PBEsol and RPBE.", "segregation_energy_on_the_site_nearest_the_fault's_middle_eV": {"r2SCAN": -0.014, "PBEsol": -0.027, "RPBE": -0.014}, "agreement": "The methods agree on the sign. They span 0.013, or 71% of their mean size.", "sites": [{"height_ang": -1.2, "segregation_energy_eV": {"r2SCAN": -0.014, "PBEsol": -0.027, "RPBE": -0.014}, "r2SCAN": {"without_the_guest": {"stacking": "hexagonal", "neighbours_ang": "6 Au at 2.918, 3 Au at 2.926, 3 Au at 2.936"}, "neighbours_ang": "9 Au at 2.876, 3 Au at 2.880", "move_off_the_site_ang": 0.01, "bader_charge_e": 0.7, "segregation_on_the_coarser_mesh_eV": -0.023}}, {"height_ang": -3.59, "segregation_energy_eV": {"r2SCAN": -0.006, "PBEsol": -0.016, "RPBE": -0.006}, "r2SCAN": {"without_the_guest": {"stacking": "cubic", "neighbours_ang": "9 Au at 2.918, 3 Au at 2.926"}, "neighbours_ang": "12 Au at 2.878", "move_off_the_site_ang": 0.01, "bader_charge_e": 0.7, "segregation_on_the_coarser_mesh_eV": -0.018}}, {"height_ang": -5.98, "segregation_energy_eV": {"r2SCAN": -0.001}, "r2SCAN": {"without_the_guest": {"stacking": "cubic", "neighbours_ang": "12 Au at 2.918"}, "neighbours_ang": "3 Au at 2.871, 9 Au at 2.878", "move_off_the_site_ang": 0.01, "bader_charge_e": 0.7, "segregation_on_the_coarser_mesh_eV": -0.01}}, {"height_ang": -10.74, "segregation_energy_eV": {"r2SCAN": 0.001}, "r2SCAN": {"without_the_guest": {"stacking": "cubic", "neighbours_ang": "12 Au at 2.918"}, "neighbours_ang": "12 Au at 2.876", "move_off_the_site_ang": 0.0, "bader_charge_e": 0.7, "segregation_on_the_coarser_mesh_eV": 0.0}}, {"height_ang": -13.13, "role": "the reference", "stands_at_eV": 0.0, "r2SCAN": {"without_the_guest": {"stacking": "cubic", "neighbours_ang": "12 Au at 2.918"}, "neighbours_ang": "12 Au at 2.876", "move_off_the_site_ang": 0.0, "bader_charge_e": 0.7}}], "change_in_the_fault's_energy_for_each_percent_of_those_sites_mJ_per_m2": {"about": "It's an estimate for dilute guests spread at random, with no segregation. One part sums the energies on the 6 atomic planes of Au nearest the fault, and is uncertain by about 0.7, from the reference alone. The other is from the fault's own stress, as each per cent changes the lattice by −0.056%, taken as alike along all axes.", "r2SCAN": -1.8, "its_parts": {"from_the_sites": -0.9, "from_the_lattice": -0.9}}, "relaxation_volume_at_the_reference_from_the_cell's_pressure_r2SCAN_ang3": -3.0, "clean_fault_r2SCAN": {"energy_mJ_per_m2": 30.9, "expansion_along_the_normal_ang": 0.04, "volume_for_each_site_ang3": 17.6}, "perfect_crystal_r2SCAN": {"space_group": "Fm-3m (225)", "unstrained_cell_to_which_the_indices_refer": {"a_ang": 4.127, "b_ang": 4.127, "c_ang": 4.127, "alpha": 90.0, "beta": 90.0, "gamma": 90.0}, "bulk_modulus_at_fixed_shape_and_sites_GPa": 155}, "structures_r2SCAN": {"about": "The atoms are those nearest the guest, in Å from it, with z along the fault's normal.", "cell_ang": [[8.754, -5.054, 0.0], [0.0, 10.108, 0.0], [0.0, 0.0, 26.255]], "at_a_height_of_-1.2_ang": ["Zn 0.000 0.000 0.000", "Au 1.429 2.495 -0.010", "Au 2.875 -0.009 -0.010", "Au -1.446 -2.485 -0.010", "Au 1.446 -2.485 -0.010", "Au -2.875 -0.009 -0.010", "Au -1.429 2.495 -0.010", "Au 1.442 0.832 2.349", "Au 0.000 -1.665 2.349", "Au -1.442 0.832 2.349", "Au 1.438 0.830 -2.354", "Au 0.000 -1.660 -2.354", "Au -1.438 0.830 -2.354", "Au -2.928 -1.690 2.399", "Au 2.928 -1.690 2.399", "Au 0.000 3.380 2.399", "Au -2.931 -1.692 -2.402", "Au 2.931 -1.692 -2.402", "Au 0.000 3.384 -2.402", "Au 0.000 0.000 4.767", "Au 4.368 2.522 -0.010", "Au 0.000 -5.043 -0.010", "Au -4.368 2.522 -0.010", "Au -1.456 -0.840 -4.762", "Au 0.000 1.681 -4.762", "Au 1.456 -0.840 -4.762", "Au 2.913 3.368 2.386", "Au 4.373 0.838 2.386", "Au -1.460 -4.206 2.386", "Au 1.460 -4.206 2.386"], "at_the_reference": ["Zn 0.000 0.000 0.000", "Au 1.438 0.830 -2.347", "Au -1.438 -0.830 2.347", "Au 1.438 -0.830 2.347", "Au 0.000 -1.660 -2.347", "Au 0.000 1.660 2.347", "Au -1.438 0.830 -2.347", "Au 1.438 2.491 0.000", "Au 2.876 0.000 0.000", "Au -1.438 -2.491 0.000", "Au 1.438 -2.491 0.000", "Au -2.876 0.000 0.000", "Au -1.438 2.491 0.000", "Au 2.928 1.690 2.388", "Au -2.928 -1.690 -2.388", "Au 0.000 -3.380 2.388", "Au 2.928 -1.690 -2.388", "Au -2.928 1.690 2.388", "Au 0.000 3.380 -2.388", "Au -4.370 -0.838 2.375", "Au 2.911 3.365 -2.375", "Au -2.911 -3.365 2.375", "Au 4.370 0.838 -2.375", "Au -1.459 -4.203 -2.375", "Au 2.911 -3.365 2.375", "Au 1.459 -4.203 -2.375", "Au 4.370 -0.838 2.375", "Au -4.370 0.838 -2.375", "Au -1.459 4.203 2.375", "Au -2.911 3.365 -2.375"]}, "run_times": ["r²SCAN relaxation of the perfect crystal, in VASP (1 atoms): 424 s on 16 vCPUs (AMD EPYC).", "r²SCAN relaxation of a fault, with single points of it and of the perfect crystal, in VASP (11 atoms): 1,993 s on 32 vCPUs (AMD EPYC).", "a search of a guest's sites and forms on the learned potential PET-MAD (132 atoms): 55 s on 16 vCPUs (AMD EPYC).", "r²SCAN runs of the wide cell without a guest, in VASP, 2 runs (132 atoms): 5,059 to 7,513 s each on 32 vCPUs (AMD EPYC).", "r²SCAN relaxation and single point of a guest at one site, in VASP, 5 runs (132 atoms): 8,386 to 17,319 s each on 32 vCPUs (AMD EPYC, Intel Xeon).", "PBEsol search for the perfect crystal's volume, in VASP (1 atoms): 59 s on 16 vCPUs (Intel Xeon).", "PBEsol single points on r²SCAN's structures, in VASP, 3 runs (132 atoms): 3,230 to 3,723 s each on 32 vCPUs (AMD EPYC).", "RPBE search for the perfect crystal's volume, in VASP (1 atoms): 77 s on 16 vCPUs (Intel Xeon).", "RPBE single points on r²SCAN's structures, in VASP, 3 runs (132 atoms): 3,838 to 5,253 s each on 32 vCPUs (AMD EPYC, Intel Xeon)."]}